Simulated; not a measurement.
{"formula": "ScPd2", "space_group": "C2/m", "property": "relaxed structure and formation energy", "method": {"name": "r²SCAN", "program": "dft", "known_error": "On alloys and other crystals with few anions or none in our tests, it missed measured formation enthalpies by 0.05 eV per atom and volumes by 1.5% on average. Its competing phases and elements may have used any of our builds. Put on one zero, their energies agreed within 0.13 meV per atom in nine of ten, but about one magnetic run in fifty ended in another state."}, "notes": ["A learned potential took the relaxation's first steps, and DFT finished it. No distortion of lower symmetry was looked for, except any that an order of spins or orbitals brings, so the crystal may be unstable against one.", "The hull is built from a list of measured and predicted phases of these elements, in the same method. Most of those were relaxed by a learned potential and then loosely by DFT, which in a few left the potential's cell as it was.", "In our tests the cohesive energies of 22 transition metals missed by 0.4 eV per atom on average, and a compound carries its elements' errors in proportion.", "The states at the Fermi level are averaged over about 0.1 eV.", "A label such as Pd1 counts that element's sites, in the structure's order.", "The formation energy is relative to hcp Sc (ferromagnetic in r²SCAN, unlike the real metal; the moments lower that metal by about 40 meV per Sc atom) and fcc Pd (ferromagnetic in r²SCAN, unlike the real metal; the moments lower that metal by about 10 meV per Pd atom)."], "values": {"formation_energy_eV_per_atom": -0.899, "energy_above_hull_meV_per_atom": 9, "cohesive_energy_eV_per_atom": 4.98, "band_gap_eV": 0.0, "states_at_fermi_level_per_eV_per_atom": 0.42, "unenhanced_sommerfeld_coefficient_mJ_per_K2_per_mol_of_atoms": 0.98, "density_g_per_cm3": 8.7, "volume_Å3_per_atom": 16.4, "magnetic_order": "none", "dimensions_of_bonding": 3, "is_polar": false, "nearest_neighbours_Å": {"Sc–Pd": 2.75}, "neighbours": {"Sc": "10 Pd at 2.75 to 3.10 Å and 2 Sc at 3.30 Å", "Pd1": "6 Sc (4 at 2.78 and 2 at 3.10 Å) and 6 Pd (2 at 2.79 and 4 at 2.90 Å) [cuboctahedron]", "Pd2": "4 Sc at 2.75 Å and 8 Pd (2 at 2.79, 2 at 2.82 and 4 at 2.91 Å) [cuboctahedron]", "Pd3": "5 Sc at 2.75 to 2.83 Å and 7 Pd at 2.82 to 2.99 Å [cuboctahedron]"}, "lowest_mixture_of_other_formulas": [{"formula": "Sc3Pd5", "space_group": "Cmcm", "share_of_atoms": 0.533, "formation_energy_eV_per_atom": -0.917, "structure_is_from": "OQMD"}, {"formula": "Sc2Pd5", "space_group": "Pnma", "share_of_atoms": 0.467, "formation_energy_eV_per_atom": -0.899, "structure_is_by_analogy": true}], "energy_above_that_mixture_meV_per_atom": 9}, "structure": {"cell": {"a": 8.861, "b": 4.093, "c": 5.581, "beta": 103.58}, "sites": [["Sc", "4i", 0.3568, 0, 0.2028], ["Pd", "2a", 0, 0, 0], ["Pd", "2c", 0, 0, 0.5], ["Pd", "4i", 0.3242, 0, 0.6864]], "relaxed_in": "r²SCAN", "before_relaxation": {"source": "a calculated one from the Alexandria database", "space_group": "C2/m", "cell": {"a": 8.896, "b": 4.148, "c": 5.616, "beta": 103.61}, "sites": [["Sc", "4i", 0.3554, 0, 0.2027], ["Pd", "2a", 0, 0, 0], ["Pd", "2c", 0, 0, 0.5], ["Pd", "4i", 0.3247, 0, 0.6873]]}}, "notes_on_the_results": {"notes": ["Another structure of this formula, one from Alexandria in space group Pnma, lies 8 meV per atom below the crystal. That structure has a formation energy of −0.907 eV per atom and 16.4 Å³ per atom, and is listed with 12 atoms in its primitive cell. On its own mesh of k-points, that structure's gap is zero in r²SCAN.", "No lower state came from starting with parallel spins."]}, "run_times": {"relaxation_and_ground_state": ["The learned potential PET-MAD, first guess at the structure, which DFT may not use (6 atoms): 18 s on 4 vCPUs (AMD EPYC).", "r²SCAN single point, 5 runs (6 atoms): from 9 s (360 k-points, light settings) to 23 s (360 k-points, spin-polarised, light settings) on 4 vCPUs (AMD EPYC), summing to 78 s.", "r²SCAN relaxation, 2 runs (6 atoms): 8 s (450 k-points, 6 steps) and 14 s (972 k-points, 4 steps) on 16 vCPUs (AMD EPYC).", "r²SCAN single point with band energies (6 atoms, 480 k-points, bands at 596 k-points): 10 s on 16 vCPUs (AMD EPYC).", "Together these used 15 vCPU-minutes."]}}